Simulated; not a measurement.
{"what": "the Ga 2p, Hf 4f, Zn 2p and O 1s XPS lines at a defect", "defect": "a vacancy of O", "place": "0.6 Å into the amorphous InGaZn₄O₇ from interface 1, amorphous InGaZn₄O₇ under amorphous HfO₂", "stack": "amorphous HfO₂ on amorphous InGaZn₄O₇", "series": ["XPS lines: the O vacancy in a stack of amorphous HfO₂ on amorphous InGaZn₄O₇, by its depth at interface 1, amorphous InGaZn₄O₇ under amorphous HfO₂"], "model": "The clean cell has 263 atoms and is 11.0 × 11.0 Å in the plane. It repeats 14 Å of amorphous InGaZn₄O₇ and 12 Å of amorphous HfO₂, with no vacuum. The periodic stack has 14 Å of amorphous InGaZn₄O₇ and 12 Å of amorphous HfO₂, with two abrupt interfaces and no hydrogen. Both glasses were melted and quenched together, with walls to keep their cations from mixing, on the learned potential NEP89, and then annealed on the learned potential PET-MAD, while a restraint kept the layers from polarising along the normal. This one was chosen from 10 that r²SCAN relaxed, by their energies, gaps, built-in fields and odd coordinations. r²SCAN aged it by keeping whichever of 560 local disturbances lowered it, and relaxed its atoms and its period at a fixed area. It is one model of many possible local structures.", "method": "XPS binding energies by ΔSCF in VASP 6.6.1, with plane waves to 420 eV and PAW potentials, in the screened hybrid HSE06, the meta-GGA r²SCAN and the GGA PBEsol, each self-consistent. A binding energy is the total energy with one core electron taken from one atom, less the ground state's, with the atoms held. The valence electrons relax about the hole. The hole is spherical and has no spin, and the other core electrons are frozen, so there are no multiplets, spin–orbit splittings, satellites or widths. The structures were relaxed beforehand in our DFT code's HSE06. The runs have the one k-point (¼, ¼, ¼). The electron leaves the cell, and the hole's periodic images are removed by this study's own solution of Komsa and Pasquarello's model, with the layers' calculated optical permittivities. That leaves a lone hole at its nearest interface, with the thick layer on each side going on for ever, and with any layer of under 8.5 Å between them as it is. No layer has free carriers. The defect has the lowest form that a search found near its site, from starts that were built by rule or proposed by learned potentials. It's named as it was built, and its bonds show what it became. Only a few of the added and near atoms have a hole. Most near ones were picked for a bond to an added atom or for the largest change of their potential in our DFT code, so they aren't typical. Each charge has the spin that a search for lower electronic states found in our DFT code, and keeps it with the hole. Of the charges that stayed at the defect, those given are up to three that HSE06 has lowest as the Fermi level crosses the upper half of the gap of amorphous InGaZn₄O₇, with the one at its top, and the neutral one of a bare O vacancy. None under −4 was tried, and those over +4 only for some impurities and added protons. The defect's own images are removed by that model too, with static permittivities, and its cell is lined up with the clean stack at the far atoms. The PAW files are Ga_d, Hf_sv_GW, In_d, O and Zn. VASP's warning from BRMIX comes once, as a charged cell's run starts from neutral atoms' densities, and is harmless there. Where mixing didn't settle, a run went on by direct minimisation, and any error from FEXCP is that first try's.", "known_errors": "Against measurements, this study's HSE06 values (r²SCAN's at metals) were off on average by 0.32 eV (28.4%) in 55 shifts of atoms at interfaces or defects (with the right sign in 50 of the 51 of 0.3 eV or more), 0.33 eV (12.1%) in 16 shifts between layers (with the right sign in 16 of the 16 of 0.3 eV or more) and 0.42 eV (42% of a typical shift of 1 eV) in 38 lines counted from another element's or from a metal's Fermi level. Our marks are 25% with nine right signs in ten for each of the first two groups, and 0.5 eV for the third. By those, the first misses. Without GeO₂'s values, whose miss led us to change Ge's PAW file, the first group was 0.29 eV (26.6%) off, and the first misses. 49 more measured values have no calculated one. A measured peak's assignment to a bonding is itself often inferred, and some were measured on another shell, as Ga's and Ge's 3d. Of the shifts in the first two groups, Ga's 6 were 0.39 eV (55%) off, too small; O's 12 were 0.50 eV (32.1%) off. As a test of the frozen core, HSE06's shifts between gas molecules were set against all-electron ΔSCF in PySCF: Ga 2p was, on average over 2 shifts, 0.08 eV (5%) too large; Hf 4f was, on average over 3 shifts, 0.29 eV (21%) too large; Zn 2p was, on average over 2 shifts, 0.07 eV (5%) too small; O 1s was, on average over 15 shifts, 0.02 eV (1%) off. In r²SCAN, a cell of twice the area moved six shifts in three clean stacks by up to 0.04 eV (4% of a shift of 1 eV), and a 4 × 4 mesh of k-points by up to 0.01. A shift between two layers includes this model's interface dipole. Its error can only be judged from the band offsets, which have the functional's own error too. Over this study's defects the size checks average 0.02, 0.03 and 0.07 eV at charges 0, ±1 and ±2 (about 9, 3 and 6% of the initial-state changes), though far-reaching forms have none. At ±3 and ±4, where few have one, the correction for the defect's images averages 0.4 eV (25%). No higher charge has one, so those are the least sure. ", "notes": ["With the defect in charge +2, 22 bonds beyond the defect's own atoms have formed or broken, so the changes include a rearrangement of the stack."], "conventions": "A shift is positive where the binding energy is higher, and counts from a layer's mean line in the clean stack: Ga 2p, Zn 2p and O 1s from that of the amorphous InGaZn₄O₇ and Hf 4f and O 1s from that of the amorphous HfO₂. A mean line is that of the layer's regular inner atoms, with their mean initial state and the mean screening of up to three of them. A shift's initial-state part is that of the core's Kohn–Sham level in the ground state, and its final-state part is the rest, which comes from how the hole is screened. Where both layers have an element, each atom's shift counts from the layer in which it lies. No shift between the two layers is given, since this model's interface dipole is probably far from a real stack's. Each binding energy is calculated as a difference from the same line in a gas, and put on an absolute scale by the measured Zn 2p₃/₂ at 1029.1 eV in Zn (as given in J. Chem. Phys., 68, 696, 1978) and O 1s at 539.9 eV in H₂O (as given in Huang, J. Chem. Theory Comput., 20, 7990, 2024). A shift uses no measured value. The valence edge of amorphous InGaZn₄O₇ is its bulk's, at the layer's middle in the clean stack, in each functional's own bands, and a crystal's includes spin–orbit coupling. Its distance from this cell's last filled level is our DFT code's, with r²SCAN's for PBEsol. A measurement from the Fermi level is higher by that level's height over the edge. An IAO charge is an atom's charge in our DFT code's intrinsic atomic orbitals, in HSE06, without the hole. Atoms keep their numbers in the clean stack. A depth counts from the plane that divides two layers, which an interface's own atoms can lie on either side of. Interface 1 is amorphous InGaZn₄O₇ under amorphous HfO₂. Interface 2 is amorphous InGaZn₄O₇ over amorphous HfO₂. Added atoms follow the last. A change is an atom's binding energy with the defect, less its own in the clean stack. Places in Å count from the defect's centre, with z across the layers. A size check is what a cell of twice the area, relaxed again, would add to a line's initial-state part, going by the potential at that atom in our DFT code's HSE06. The values don't include it.", "mean_lines_of_the_clean_stack": [{"line": "Ga 2p", "layer": "amorphous InGaZn₄O₇", "inner_atoms": 8, "of_which_a_hole_counts_in_the_mean": 3, "shift_eV": "the zero", "Ga 2p binding energy from the valence edge of amorphous InGaZn₄O₇, less that of gaseous GaCl₃ from the vacuum, eV": {"HSE06": -11.08, "r²SCAN": -10.32, "PBEsol": -10.09}, "standard_deviation_of_their_initial_state_shifts_in_PBEsol_eV": 0.18, "slope_of_the_layer's_initial_state_shifts_along_z_in_PBEsol_eV_per_nm": -0.12, "part of the line that is screening by the other layers, in the continuum model, eV": -0.01}, {"line": "Zn 2p", "layer": "amorphous InGaZn₄O₇", "inner_atoms": 20, "of_which_a_hole_counts_in_the_mean": 3, "shift_eV": "the zero", "Zn 2p₃/₂ binding energy from the valence edge of amorphous InGaZn₄O₇, eV": {"HSE06": 1019.28, "r²SCAN": 1019.96, "PBEsol": 1020.03}, "standard_deviation_of_their_initial_state_shifts_in_PBEsol_eV": 0.21, "slope_of_the_layer's_initial_state_shifts_along_z_in_PBEsol_eV_per_nm": -0.12, "part of the line that is screening by the other layers, in the continuum model, eV": -0.01}, {"line": "O 1s", "layer": "amorphous InGaZn₄O₇", "inner_atoms": 44, "of_which_a_hole_counts_in_the_mean": 3, "shift_eV": "the zero", "O 1s binding energy from the valence edge of amorphous InGaZn₄O₇, eV": {"HSE06": 527.89, "r²SCAN": 528.72, "PBEsol": 529.04}, "standard_deviation_of_their_initial_state_shifts_in_PBEsol_eV": 0.29, "slope_of_the_layer's_initial_state_shifts_along_z_in_PBEsol_eV_per_nm": -0.12, "part of the line that is screening by the other layers, in the continuum model, eV": -0.01}, {"line": "Hf 4f", "layer": "amorphous HfO₂", "inner_atoms": 21, "of_which_a_hole_counts_in_the_mean": 3, "shift_eV": "the zero", "Hf 4f binding energy on a scale that puts the mean O 1s line of the amorphous HfO₂ at 531 eV, less that of gaseous HfF₄ from the vacuum, eV": {"HSE06": -7.97, "r²SCAN": -7.9, "PBEsol": -8.04}, "standard_deviation_of_their_initial_state_shifts_in_PBEsol_eV": 0.26, "slope_of_the_layer's_initial_state_shifts_along_z_in_PBEsol_eV_per_nm": 0.15, "part of the line that is screening by the other layers, in the continuum model, eV": 0.01}, {"line": "O 1s", "layer": "amorphous HfO₂", "inner_atoms": 39, "of_which_a_hole_counts_in_the_mean": 3, "shift_eV": "the zero", "standard_deviation_of_their_initial_state_shifts_in_PBEsol_eV": 0.27, "slope_of_the_layer's_initial_state_shifts_along_z_in_PBEsol_eV_per_nm": 0.15, "part of the line that is screening by the other layers, in the continuum model, eV": 0.01}], "the_same_atoms_in_the_clean_stack": [{"atom": "Ga6", "place": "0.5 Å into the amorphous InGaZn₄O₇ from interface 1", "bonds_angstrom": {"O131": 1.835, "O142": 1.849, "O201": 1.855, "O104": 1.891}, "iao_charge": 0.95, "Ga 2p shift, eV": {"HSE06": -0.24, "r²SCAN": -0.2, "PBEsol": -0.18}, "parts_of_PBEsol's_shift_eV": {"initial_state": -0.17, "final_state": -0.01}}, {"atom": "Hf174", "place": "0.3 Å into the amorphous HfO₂ from interface 1", "bonds_angstrom": {"O81": 2.044, "O142": 2.048, "O245": 2.07, "O190": 2.085, "O243": 2.106, "O116": 2.355}, "iao_charge": 1.5, "Hf 4f shift, eV": {"HSE06": 0.05, "r²SCAN": 0.02, "PBEsol": 0.01}, "parts_of_PBEsol's_shift_eV": {"initial_state": 0.02, "final_state": -0.01}}, {"atom": "Zn53", "place": "1.5 Å into the amorphous InGaZn₄O₇ from interface 1", "bonds_angstrom": {"O111": 1.936, "O217": 1.964, "O92": 1.992, "O142": 2.023}, "iao_charge": 1.49, "Zn 2p shift, eV": {"HSE06": -0.42, "r²SCAN": -0.38, "PBEsol": -0.34}, "parts_of_PBEsol's_shift_eV": {"initial_state": -0.2, "final_state": -0.14}}, {"atom": "O240", "place": "2.9 Å into the amorphous InGaZn₄O₇ from interface 1", "bonds_angstrom": {"Zn34": 1.926, "Zn50": 1.968, "In15": 2.137, "In21": 2.339}, "iao_charge": -1.11, "O 1s shift, eV": {"HSE06": -0.52, "r²SCAN": -0.49, "PBEsol": -0.44}, "parts_of_PBEsol's_shift_eV": {"initial_state": -0.41, "final_state": -0.03}}, {"atom": "O190", "place": "0.9 Å into the amorphous InGaZn₄O₇ from interface 1", "bonds_angstrom": {"Zn32": 2.064, "Hf174": 2.085, "In14": 2.182, "Zn36": 2.25}, "iao_charge": -1.03, "O 1s shift, eV": {"HSE06": -1.05, "r²SCAN": -1.03, "PBEsol": -0.96}, "parts_of_PBEsol's_shift_eV": {"initial_state": -0.94, "final_state": -0.02}}], "with_the_defect": [{"charge": "+2", "net_spin_moment_mu_B": 0, "place": "0.6 Å into the amorphous InGaZn₄O₇ from interface 1", "new_bonds_angstrom": {"Ga6–O220": 1.93, "Ga7–O123": 2.2, "In21–O137": 2.16, "In21–O143": 2.2, "Zn24–O78": 1.99, "Zn29–O129": 2.17, "Zn33–O111": 2.06, "Zn35–O68": 1.99, "Zn47–O118": 2.23, "Zn53–O240": 2.06, "O131–Hf175": 2.19}, "broken_bonds_angstrom": {"In15–O83": 2.97, "In15–O111": 3.47, "In21–O123": 2.9, "In21–O240": 3.83, "Zn24–O68": 3.05, "Zn25–O87": 2.83, "Zn29–O116": 3.49, "Zn33–O261": 2.46, "Zn35–O104": 4.07, "Zn36–O220": 2.95, "Zn37–O220": 2.97, "Zn48–O143": 2.93, "O131–Hf162": 3.06}, "atoms_with_a_hole": [{"atom": "Ga6", "which": "2.8 Å from the defect's centre", "place": "0.8 Å into the amorphous InGaZn₄O₇ from interface 1", "bonds_angstrom": {"O104": 1.824, "O201": 1.863, "O131": 1.866, "O220": 1.933}, "iao_charge": 0.98, "Ga 2p shift, eV": {"HSE06": -0.05, "r²SCAN": -0.05, "PBEsol": -0.06}, "parts_of_PBEsol's_shift_eV": {"initial_state": 0.0, "final_state": -0.06}, "change_eV": {"HSE06": 0.19, "r²SCAN": 0.15, "PBEsol": 0.12}, "parts_of_PBEsol's_change_eV": {"initial_state": 0.16, "final_state": -0.04}}, {"atom": "Hf174", "which": "2.4 Å from the defect's centre", "place": "0.4 Å into the amorphous HfO₂ from interface 1", "bonds_angstrom": {"O245": 1.986, "O116": 2.019, "O81": 2.04, "O243": 2.059, "O190": 2.16}, "iao_charge": 1.51, "Hf 4f shift, eV": {"HSE06": 0.5, "r²SCAN": 0.42, "PBEsol": 0.38}, "parts_of_PBEsol's_shift_eV": {"initial_state": 0.39, "final_state": -0.01}, "change_eV": {"HSE06": 0.44, "r²SCAN": 0.4, "PBEsol": 0.37}, "parts_of_PBEsol's_change_eV": {"initial_state": 0.37, "final_state": 0.0}}, {"atom": "Zn53", "which": "2.6 Å from the defect's centre", "place": "1.8 Å into the amorphous InGaZn₄O₇ from interface 1", "bonds_angstrom": {"O111": 1.947, "O217": 1.97, "O92": 2.004, "O240": 2.056}, "iao_charge": 1.49, "Zn 2p shift, eV": {"HSE06": -0.11, "r²SCAN": -0.09, "PBEsol": -0.1}, "parts_of_PBEsol's_shift_eV": {"initial_state": -0.04, "final_state": -0.06}, "change_eV": {"HSE06": 0.31, "r²SCAN": 0.29, "PBEsol": 0.25}, "parts_of_PBEsol's_change_eV": {"initial_state": 0.16, "final_state": 0.09}}, {"atom": "O240", "which": "4.4 Å from the defect's centre", "place": "2.8 Å into the amorphous InGaZn₄O₇ from interface 1", "bonds_angstrom": {"Zn50": 1.971, "Zn34": 2.0, "Zn53": 2.056, "In15": 2.07}, "iao_charge": -1.2, "O 1s shift, eV": {"HSE06": 0.33, "r²SCAN": 0.31, "PBEsol": 0.29}, "parts_of_PBEsol's_shift_eV": {"initial_state": 0.3, "final_state": -0.01}, "change_eV": {"HSE06": 0.85, "r²SCAN": 0.8, "PBEsol": 0.73}, "parts_of_PBEsol's_change_eV": {"initial_state": 0.7, "final_state": 0.03}}, {"atom": "O190", "which": "3.1 Å from the defect's centre", "place": "1.0 Å into the amorphous InGaZn₄O₇ from interface 1", "bonds_angstrom": {"Zn36": 2.06, "In14": 2.14, "Hf174": 2.16, "Zn32": 2.196}, "iao_charge": -1.08, "O 1s shift, eV": {"HSE06": -0.44, "r²SCAN": -0.45, "PBEsol": -0.44}, "parts_of_PBEsol's_shift_eV": {"initial_state": -0.4, "final_state": -0.04}, "change_eV": {"HSE06": 0.62, "r²SCAN": 0.58, "PBEsol": 0.52}, "parts_of_PBEsol's_change_eV": {"initial_state": 0.53, "final_state": -0.01}}], "near_atoms_angstrom": {"O116": [-1.02, 1.6, -0.45], "O104": [1.97, -0.63, -1.05], "Hf174": [-2.08, 0.68, 1.0], "Zn53": [0.08, -2.36, -1.19], "Zn33": [-0.74, 1.03, -2.34], "O111": [-0.3, -0.98, -2.5], "Ga6": [2.74, 0.77, -0.15], "O81": [-1.68, -1.01, 2.08], "O254": [1.11, -1.12, 2.53], "O201": [1.87, 2.39, -0.44], "O190": [-2.97, -0.71, -0.4], "Zn46": [0.07, 3.15, 0.09], "O217": [0.6, -3.25, 0.49], "Zn62": [1.58, -0.43, -3.03], "Zn32": [-2.4, -2.48, 0.76], "O245": [-1.66, 2.08, 2.34], "O131": [3.25, 0.34, 1.59], "O240": [1.52, -3.45, -2.18]}, "PBEsol's initial-state changes of the near atoms' lines, with no hole, eV": {"O116 1s": 0.34, "O104 1s": -0.19, "Hf174 4f": 0.37, "Zn53 2p": 0.16, "Zn33 2p": 0.03, "O111 1s": 0.12, "Ga6 2p": 0.16, "O81 1s": 0.4, "O254 1s": 0.46, "O201 1s": 0.01, "O190 1s": 0.53, "Zn46 2p": 0.34, "O217 1s": 0.32, "Zn62 2p": 0.43, "Zn32 2p": 0.25, "O245 1s": 0.34, "O131 1s": 0.17}}, {"charge": "0", "net_spin_moment_mu_B": 0, "place": "0.6 Å into the amorphous InGaZn₄O₇ from interface 1", "new_bonds_angstrom": {"Ga6–Hf174": 3.13, "Zn53–O190": 2.12}, "broken_bonds_angstrom": {"Zn36–O190": 2.72}, "atoms_with_a_hole": [{"atom": "Ga6", "which": "1.5 Å from the defect's centre", "place": "0.5 Å into the amorphous InGaZn₄O₇ from interface 1", "bonds_angstrom": {"O131": 1.924, "O201": 1.952, "O104": 1.993, "Hf174": 3.129}, "iao_charge": 0.23, "Ga 2p shift, eV": {"HSE06": -1.02, "r²SCAN": -0.97, "PBEsol": -0.83}, "parts_of_PBEsol's_shift_eV": {"initial_state": -0.14, "final_state": -0.69}, "change_eV": {"HSE06": -0.79, "r²SCAN": -0.77, "PBEsol": -0.65}, "parts_of_PBEsol's_change_eV": {"initial_state": 0.03, "final_state": -0.68}, "size_check_eV": -0.02}, {"atom": "Hf174", "which": "2.0 Å from the defect's centre", "place": "0.3 Å into the amorphous HfO₂ from interface 1", "bonds_angstrom": {"O81": 2.024, "O243": 2.037, "O245": 2.046, "O190": 2.055, "O116": 2.315, "Ga6": 3.129}, "iao_charge": 1.38, "Hf 4f shift, eV": {"HSE06": -0.03, "r²SCAN": -0.04, "PBEsol": 0.01}, "parts_of_PBEsol's_shift_eV": {"initial_state": 0.29, "final_state": -0.28}, "change_eV": {"HSE06": -0.09, "r²SCAN": -0.06, "PBEsol": 0.01}, "parts_of_PBEsol's_change_eV": {"initial_state": 0.27, "final_state": -0.26}, "size_check_eV": -0.02}, {"atom": "Zn53", "which": "2.0 Å from the defect's centre", "place": "1.5 Å into the amorphous InGaZn₄O₇ from interface 1", "bonds_angstrom": {"O111": 1.948, "O217": 1.975, "O92": 2.056, "O190": 2.118}, "iao_charge": 1.46, "Zn 2p shift, eV": {"HSE06": -0.54, "r²SCAN": -0.48, "PBEsol": -0.43}, "parts_of_PBEsol's_shift_eV": {"initial_state": -0.04, "final_state": -0.39}, "change_eV": {"HSE06": -0.12, "r²SCAN": -0.1, "PBEsol": -0.09}, "parts_of_PBEsol's_change_eV": {"initial_state": 0.16, "final_state": -0.25}, "size_check_eV": 0.0}, {"atom": "O240", "which": "5.0 Å from the defect's centre", "place": "2.9 Å into the amorphous InGaZn₄O₇ from interface 1", "bonds_angstrom": {"Zn34": 1.922, "Zn50": 1.97, "In15": 2.129, "In21": 2.345}, "iao_charge": -1.11, "O 1s shift, eV": {"HSE06": -0.51, "r²SCAN": -0.48, "PBEsol": -0.42}, "parts_of_PBEsol's_shift_eV": {"initial_state": -0.39, "final_state": -0.03}, "change_eV": {"HSE06": 0.01, "r²SCAN": 0.02, "PBEsol": 0.02}, "parts_of_PBEsol's_change_eV": {"initial_state": 0.02, "final_state": 0.0}, "size_check_eV": -0.02}, {"atom": "O190", "which": "2.3 Å from the defect's centre", "place": "1.0 Å into the amorphous InGaZn₄O₇ from interface 1", "bonds_angstrom": {"Zn32": 2.042, "Hf174": 2.055, "Zn53": 2.118, "In14": 2.339}, "iao_charge": -1.03, "O 1s shift, eV": {"HSE06": -0.74, "r²SCAN": -0.72, "PBEsol": -0.64}, "parts_of_PBEsol's_shift_eV": {"initial_state": -0.47, "final_state": -0.17}, "change_eV": {"HSE06": 0.31, "r²SCAN": 0.32, "PBEsol": 0.33}, "parts_of_PBEsol's_change_eV": {"initial_state": 0.47, "final_state": -0.14}, "size_check_eV": 0.0}], "near_atoms_angstrom": {"Ga6": [1.39, 0.56, 0.09], "Hf174": [-1.62, 0.68, 0.95], "Zn53": [-0.38, -1.81, -0.85], "O190": [-2.17, -0.8, -0.37], "O116": [-1.34, 2.37, -0.61], "O104": [2.47, -0.02, -1.47], "O81": [-1.71, -0.83, 2.29], "O201": [1.67, 2.48, -0.18], "O217": [0.53, -2.92, 0.51], "O131": [2.68, -0.07, 1.38], "Zn33": [-0.97, 1.7, -2.43], "O111": [0.3, -1.65, -2.67], "O254": [1.01, -1.15, 2.83], "Hf162": [2.16, -2.22, 1.56], "Zn46": [0.0, 3.47, 0.22], "O245": [-1.41, 2.23, 2.26], "Zn32": [-2.41, -2.36, 0.93], "O240": [2.36, -3.78, -2.29]}, "PBEsol's initial-state changes of the near atoms' lines, with no hole, eV": {"Ga6 2p": 0.03, "Hf174 4f": 0.27, "Zn53 2p": 0.16, "O190 1s": 0.47, "O116 1s": 0.16, "O104 1s": -0.08, "O81 1s": 0.05, "O201 1s": -0.23, "O217 1s": 0.03, "O131 1s": -0.28, "Zn33 2p": 0.12, "O111 1s": 0.06, "O254 1s": -0.04, "Hf162 4f": 0.0, "Zn46 2p": 0.03, "O245 1s": 0.12, "Zn32 2p": 0.18}}], "agreement_of_the_functionals_on_the_changes": {"margin": 0.1, "all methods": {"on_each_atom's_sign": {"agree": 7, "disagree": 0, "too_close_to_tell": 3}, "on_each_pair's_order": {"agree": 40, "disagree": 0, "too_close_to_tell": 5}}, "r²SCAN against HSE06": {"on_each_atom's_sign": {"agree": 7, "disagree": 0, "too_close_to_tell": 3}, "on_each_pair's_order": {"agree": 41, "disagree": 0, "too_close_to_tell": 4}, "mean_difference": -0.01, "mean_absolute_difference_as_percent_of_the_mean_size": 7.5, "mean_absolute_difference_in_changes_between_atoms_as_percent_of_their_mean_size": 6.9}, "PBEsol against HSE06": {"on_each_atom's_sign": {"agree": 7, "disagree": 0, "too_close_to_tell": 3}, "on_each_pair's_order": {"agree": 40, "disagree": 0, "too_close_to_tell": 5}, "mean_difference": -0.012, "mean_absolute_difference_as_percent_of_the_mean_size": 19.3, "mean_absolute_difference_in_changes_between_atoms_as_percent_of_their_mean_size": 19.4}}, "median minutes for one hole on 32 CPUs, with each functional starting from the last one's orbitals": {"PBEsol": 7.0, "r²SCAN": 7.0, "HSE06": 75.4}, "run_times": ["single points of the ground state in VASP, in PBEsol, then r²SCAN, then HSE06, 3 runs (262 to 263 atoms): 6,679 to 7,711 s each on 32 vCPUs (AMD EPYC, Intel Xeon).", "single points with a core hole in VASP, in PBEsol, then r²SCAN, then HSE06, 30 runs (262 to 263 atoms): 3,992 to 7,857 s each on 32 vCPUs (AMD EPYC, Intel Xeon)."]}